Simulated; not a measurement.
{"formula": "CdGaPS", "space_group": "R3m", "property": "lattice thermal conductivity", "of": {"temperature_K": 300}, "method": {"name": "the phonons' Boltzmann equation with three-phonon, four-phonon and isotope scattering, and wave-like tunnelling between branches, on forces from r²SCAN", "program": "The DFT code, phono3py 4.13 and FourPhonon 1.3, with our own scripts for the force constants", "known_error": "In our test of r²SCAN near 300 K on 44 crystals that are bonded in three dimensions, it lay typically 13% above single crystals' measured values and 50% above polycrystals', and one in ten was off by a factor of 2."}, "notes": ["The crystal is taken as perfectly ordered, and any mixing of its elements on one kind of site, as in a solid solution, would usually lower the conductivity, and greatly if their masses differ widely.", "The conductivity is a mean over directions, for the perfect lattice as it is at 0 K, whether or not that survives to this temperature.", "The force constants were fitted to the forces in 150 randomly displaced supercells, with Born charges found by perturbation theory with r²SCAN.", "The strongest bonds set the cubic forces' share, which says little of a loosely held atom.", "The carriers' medians are weighted by the heat that each mode carries, and that of the free path needn't be the product of the other two. These medians follow whichever modes still carry the heat, so more scattering can raise them.", "Branches are counted from the lowest at each wavevector.", "The phonons' mesh has 3,969 wavevectors, and a listed mode's share of the heat is that of all its equivalent wavevectors together. The modes nearest Γ also stand for the longer waves that the mesh misses, so their shares, and those of the lowest frequencies, depend on the mesh. The four-phonon rates are sampled at random, so the lifetime and share of a mode that is scattered mostly that way can be far off.", "The grains' walls are taken to scatter every phonon. The values by axis within one grain have the bulk crystal's tunnelling.", "Wavevectors q are in the reciprocal axes of the conventional cell.", "The remaining notes are on the crystal's structure and ground state.", "The gap in r²SCAN is typically 20 to 30% too narrow, by our tests."], "structure": {"cell": {"a": 3.949, "c": 19.997}, "sites": [["Cd", "3a", 0, 0, 0], ["Ga", "3a", 0, 0, 0.4949], ["P", "3a", 0, 0, 0.1261], ["S", "3a", 0, 0, 0.6112]], "relaxed_in": "r²SCAN", "starting_structure": "a calculated one, made by putting other elements into a structure from the Materials Project or the Crystallography Open Database and relaxing it with the learned potential PET-OMat"}, "values": {"conductivity_W_per_m_K": 19, "conductivity_by_axis_W_per_m_K": {"a": 20, "b": 20, "c": 16}, "isotopically_pure_conductivity_W_per_m_K": 20, "conductivity_in_100_nm_grains_W_per_m_K": 8.3, "conductivity_by_axis_within_one_100_nm_grain_W_per_m_K": {"a": 9.7, "b": 9.7, "c": 5.7}, "frequency_below_which_heat_is_carried_in_100_nm_grains_cm-1": {"50%": 74, "90%": 135}, "percent_of_heat_by_the_lowest_three_branches_in_100_nm_grains": 55, "lattice_thermal_diffusivity_mm2_per_s": 11, "isochoric_heat_capacity_MJ_per_m3_K": 1.66, "heat_carriers": {"median_free_path_nm": 130, "median_speed_km_per_s": 2.3, "median_lifetime_ps": 56, "percent_of_heat_capacity_that_carries_half_the_heat": 1.5}, "frequency_below_which_heat_is_carried_cm-1": {"50%": 48, "90%": 111}, "percent_of_heat_by_frequency_cm-1": {"0 to 20": 11, "20 to 40": 30, "40 to 60": 18, "60 to 80": 16, "80 to 100": 10, "100 to 120": 7, "120 to 140": 3, "over 140": 4}, "percent_of_heat_by_branch": {"1": 21, "2": 29, "3": 23, "4": 13, "5": 11, "6": 2, "7 to 12": 1}, "modes_that_carry_the_most_heat": [{"branch": 2, "at": "q = (1/21, 0, 0)", "equivalent_wavevectors": 6, "frequency_cm-1": 13, "speed_km_per_s": 2.8, "lifetime_ps": 960, "percent_of_heat": 4.4}, {"branch": 3, "at": "q = (1/21, 0, 0)", "equivalent_wavevectors": 6, "frequency_cm-1": 24, "speed_km_per_s": 5.0, "lifetime_ps": 290, "percent_of_heat": 4.3}, {"branch": 1, "at": "q = (1/21, 0, 0)", "equivalent_wavevectors": 6, "frequency_cm-1": 12, "speed_km_per_s": 2.7, "lifetime_ps": 820, "percent_of_heat": 3.7}, {"branch": 3, "at": "q = (1/21, 0, 1/3)", "equivalent_wavevectors": 6, "frequency_cm-1": 36, "speed_km_per_s": 5.0, "lifetime_ps": 140, "percent_of_heat": 2.2}, {"branch": 3, "at": "q = (0, 1/21, 1/3)", "equivalent_wavevectors": 6, "frequency_cm-1": 37, "speed_km_per_s": 4.9, "lifetime_ps": 130, "percent_of_heat": 1.9}, {"branch": 1, "at": "q = (1/21, 0, 1/3)", "equivalent_wavevectors": 6, "frequency_cm-1": 20, "speed_km_per_s": 2.7, "lifetime_ps": 390, "percent_of_heat": 1.8}, {"branch": 2, "at": "q = (1/21, 0, 1/3)", "equivalent_wavevectors": 6, "frequency_cm-1": 21, "speed_km_per_s": 2.7, "lifetime_ps": 360, "percent_of_heat": 1.6}, {"branch": 3, "at": "q = (0, 0, 1/3)", "equivalent_wavevectors": 2, "frequency_cm-1": 32, "speed_km_per_s": 5.7, "lifetime_ps": 160, "percent_of_heat": 1.5}], "heat_capacity_weighted_anharmonic_linewidth_percent_of_frequency": 0.74, "cubic_forces_at_classical_thermal_displacements_percent_of_harmonic": 19, "four_phonon_percent_of_heat_carrying_phonons_scattering": 17, "tunnelling_percent_of_conductivity": 0}, "ground_state": {"method": "r²SCAN", "program": "dft", "energy_above_hull_meV_per_atom": 39, "magnetic_order": "none"}, "notes_on_the_results": {"notes": ["The conductivity would be 23% higher without four-phonon scattering, and 2% lower in the relaxation-time approximation.", "Our own correction for the longest sound waves, which phono3py's mesh samples poorly, gives 10% of the conductivity.", "By the fitted force constants, the lowest optical mode at Γ is 59 cm⁻¹, moving the atoms mostly perpendicular to c, with 42% of its kinetic energy on Ga, 37% on Cd and 17% on P; and the lowest mode of the waves that double the cell, at q = (0, 0, 3/2), is 42 cm⁻¹, moving the atoms mostly perpendicular to c, with 72% of its kinetic energy on Cd and 15% on S.", "A separate calculation of its harmonic spectrum, by frozen waves, found no imaginary mode at its own wavevectors."]}, "run_times": {"this_property": ["Drawing of randomly displaced supercells: 1 s on 4 vCPUs (AMD EPYC).", "r²SCAN single point, 146 runs: from 7 s (16 atoms, 2×2×2 k-mesh) to 33 s (32 atoms, 12 k-points) on 4 vCPUs (AMD EPYC), summing to 43 min.", "r²SCAN single point, 8 runs: from 10 s (28 atoms, 18 k-points) to 20 s (32 atoms, 24 k-points) on 16 vCPUs (AMD EPYC), summing to 1.9 min.", "r²SCAN DFPT permittivity and Born charges with their ground state (4 atoms, 196 k-points, 784-point k-mesh for the density and further k-points of its own for the field's response): 74 s on 4 vCPUs (AMD EPYC).", "phono3py and FourPhonon, phonon Boltzmann transport with three-phonon scattering and randomly sampled four-phonon processes, after a fit of force constants to given forces (4 atoms, 3,969 three-phonon q-points): 3.4 min on 16 vCPUs (Intel Xeon).", "Together these used 4.4 vCPU-hours."]}}